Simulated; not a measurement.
{"formula": "BaMgIn2Sn", "space_group": "Imm2", "property": "Mössbauer parameters", "of": {"nucleus": "119Sn"}, "method": {"name": "r²SCAN", "program": "dft", "known_error": "In our tests its isomer shifts missed 27 measured ones by 0.12 mm/s on average, and its splittings were typically a quarter off, and too large for tin(II)."}, "notes": ["The parameters are for atoms at rest. Velocities are for the γ ray of 23.87 keV. The splitting has the sign of eQVzz, for the excited level's tabulated quadrupole moment Q of −132 mb (Stone, IAEA, INDC(NDS)-0833, 2021).", "The isomer shift is against CaSnO₃ or SnO₂, from the density at the nucleus by a straight line that is fitted to the measured shifts of 27 sites. How well it ranks similar crystals hasn't been tested.", "Spin–orbit coupling is left out, which can move the gradients at and beside In and Sn. In our tests it moved some heavy elements' by next to nothing, and Bi's in Bi₂Se₃ by over half."], "values": {"sites": {"Sn": {"isomer_shift_mm_per_s": 1.97, "quadrupole_splitting_mm_per_s": 1.35, "Vzz_1e21_V_per_m2": -16.3, "asymmetry": 0.14, "Vzz_axis": "along b"}}}, "structure": {"cell": {"a": 4.945, "b": 4.939, "c": 12.252}, "sites": [["Ba", "2a", 0, 0, 0], ["Mg", "2b", 0, 0.5, 0.2519], ["In", "2a", 0, 0, 0.6216], ["In", "2b", 0, 0.5, 0.748], ["Sn", "2a", 0, 0, 0.3879]], "relaxed_in": "r²SCAN", "starting_structure": "a calculated one from the Alexandria database"}, "ground_state": {"method": "r²SCAN", "program": "dft", "energy_above_hull_meV_per_atom": 43, "magnetic_order": "none"}, "notes_on_the_results": {"notes": ["By Löwdin's projections, Sn's valence shell holds 1.38 s and 3.15 p electrons, of which the p orbital along the axis of Vzz holds 1.30 electrons, and the two across it 0.93 each on average. These counts move charge from anions to cations, so they compare only between sites with like neighbours, and to about 0.03 electron. In our tests such counts followed large changes of a gradient, but not always those of about 10%. In a few test crystals an s electron was worth about +3.6 mm/s of shift, and a p electron −0.4."]}, "run_times": {"this_property": ["r²SCAN single point with electric field gradients (5 atoms, 3,087 k-points): 27 s on 16 vCPUs (AMD EPYC).", "r²SCAN single point with electric field gradients (5 atoms, 1,280 k-points): 31 s on 4 vCPUs (AMD EPYC).", "r²SCAN single point (5 atoms, 576 k-points): 32 s on 4 vCPUs (Intel Xeon).", "Together these used 11 vCPU-minutes."]}}